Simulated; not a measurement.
{"formula": "Mg2MoPt9", "space_group": "P4/mmm", "property": "magnetic ground state among collinear orders", "method": {"name": "r²SCAN", "program": "dft", "known_error": "On metals with no moment on V to Ni or in an f shell in our tests, it told rightly whether a magnet has a net moment or is an antiferromagnet in 4 of 7, gave moments to 7 of 18 that have no magnetic order, and made weak magnets' moments several times too large. Its competing phases and elements may have used any of our builds. Put on one zero, their energies agreed within 0.13 meV per atom in nine of ten, but about one magnetic run in fifty ended in another state."}, "notes": ["The moments are spins alone, and a site's is that within a sphere whose radius is about 0.4 of its atom's shortest bond.", "The values with spin–orbit coupling rest on a further run, with no atom moved and the spins started along c. All the others leave it out.", "The polarisation is averaged over about 0.1 eV."], "caution": "Some of these results are doubtful; see the notes after them.", "values": {"magnetic_order": "ferromagnetic", "kind_of_order_is_decided_in_this_method": false, "net_moment_μB_per_formula_unit": 0.32, "magnetisation_T": 0.02, "site_moments_μB": {"Mo": 0.34}, "spin_polarisation_at_fermi_level_percent": 7, "with_spin_orbit": {"sizes_of_spin_moments_μB": {"Mo": 0.4}, "net_spin_moment_μB_per_formula_unit": 0.43}, "without_it_on_the_same_k_points": {"sizes_of_spin_moments_μB": {"Mo": 0.39}, "net_spin_moment_μB_per_formula_unit": 0.41}, "list_of_orders": [{"order": "spins opposed in all of the Mo–Mo pairs at 11.79 Å", "energy_meV_per_magnetic_atom": -1.0}, {"order": "parallel spins", "energy_meV_per_magnetic_atom": 0}, {"order": "no moments", "energy_meV_per_magnetic_atom": 4.8}]}, "structure": {"cell": {"a": 3.929, "c": 11.79}, "sites": [["Mg", "2g", 0, 0, 0.338], ["Mo", "1a", 0, 0, 0], ["Pt", "1c", 0.5, 0.5, 0], ["Pt", "2e", 0, 0.5, 0.5], ["Pt", "2h", 0.5, 0.5, 0.3329], ["Pt", "4i", 0, 0.5, 0.163]], "relaxed_in": "r²SCAN", "starting_structure": "a calculated one from the Alexandria database"}, "ground_state": {"method": "r²SCAN", "program": "dft", "energy_above_hull_meV_per_atom": 0}, "notes_on_the_results": {"notes": ["By their coarse meshes of k-points, the list's energies can be several meV off.", "The magnetic order is undecided, since the lowest states are too close to rank with confidence. One of them has opposed spins and no net moment, and the values are for another. DFT often gives a metal weak moments that the real one lacks, so this one's may not be real.", "This is the lowest state found from seven collinear starts. The list's distances and energies, per Mo, are from rougher runs with fewer k-points, on the structure relaxed from parallel spins. With the full k-points, and relaxed only where that promised a gain, the best other state lies 0.5 meV per Mo higher."]}}